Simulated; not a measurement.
{"series": "A free film of monoclinic (P2₁/c) ZrO2 with (-111) faces, 6 layers of cations thick, at its crystal's own lattice, with both faces ended alike", "what_changes": "the ending", "about": "These values are gathered from the members' own records, and the series may have further members that aren't given here. A pair of members is compared in the methods that have both. The methods disagree on it if two put it in opposite orders, each by more than any stated margin, and it's otherwise too close to tell if one is within that margin. Signs are counted likewise. A percentage is null where the mean size is within the margin. Agreement between methods doesn't show that they're right.", "quantities": [{"quantity": "the film's gap, in eV", "methods_and_checks": [{"for": ["bare"], "about": "Single points, in VASP unless another code is named, on r²SCAN+rVV10 structures that the learned potential PET-MAD searched, at 0 K with static nuclei. One-shot HSE06 is HSE06's energy and levels on r²SCAN+rVV10's orbitals, without self-consistency. The crystals' ionisation energies in HSE06, one-shot or self-consistent, against 9 from photoemission on oxides and GaN: 7% off on average (our mark is 10%), and 3 are too large in size; the changes between them are 71% off (mark 50%), and 24 of 27 go the right way. This missed our marks. A search with twice the effort, from another seed, found a lower form, by over 0.02 J/m², in 0 of 40 bare films that keep their phase. The largest gain was 0.00 J/m², or 0% of their mean surface energy. The records give the forms so found, but a film with no such start may have missed as much. One-shot gaps are wider than self-consistent ones by 10% in TiO2, 32% in CeO2, and within 5% of them in our other compounds that had both."}, {"for": ["2 × (H2O taken up) on each face"], "about": "Single points, in VASP unless another code is named, on r²SCAN+rVV10 structures that the learned potential PET-MAD searched, at 0 K with static nuclei. One-shot HSE06 is HSE06's energy and levels on r²SCAN+rVV10's orbitals, without self-consistency. The crystals' ionisation energies in HSE06, one-shot or self-consistent, against 9 from photoemission on oxides and GaN: 7% off on average (our mark is 10%), and 3 are too large in size; the changes between them are 71% off (mark 50%), and 24 of 27 go the right way. This missed our marks. A search with twice the effort, from another seed, found a lower form, by over 0.02 J/m², in 3 of 34 films with an ending or moved ions that keep their phase. The largest gain was 0.09 J/m², or 8% of their mean surface energy. The records give the forms so found, but a film with no such start may have missed as much. With hydrogen on the faces, the levels depend on which of several nearly tied arrangements is lowest. In 33 of our first 94 watered films with several forms, those within 0.1 eV of each other differed by over 0.5 eV in the vacuum's step, and by up to 1.9 eV, or 30% of an ionisation energy. One-shot gaps are wider than self-consistent ones by 10% in TiO2, 32% in CeO2, and within 5% of them in our other compounds that had both."}], "members": [{"member": "bare", "r²SCAN+rVV10": 3.89, "one-shot HSE06": 5.08}, {"member": "2 × (H2O taken up) on each face", "r²SCAN+rVV10": 4.2, "one-shot HSE06": 5.37}], "agreement": {"margin": 0.05, "one-shot HSE06 against r²SCAN+rVV10": {"on_each_member's_sign": {"agree": 2, "disagree": 0}, "on_each_pair's_order": {"agree": 1, "disagree": 0}, "mean_difference": 1.18, "mean_absolute_difference_as_percent_of_the_mean_size": 29.2, "mean_absolute_difference_in_changes_between_members_as_percent_of_their_mean_size": 6.5}}}, {"quantity": "the crystal's ionisation energy through the film's faces, as their mean, in eV", "methods_and_checks": [{"for": ["bare"], "about": "Single points, in VASP unless another code is named, on r²SCAN+rVV10 structures that the learned potential PET-MAD searched, at 0 K with static nuclei. One-shot HSE06 is HSE06's energy and levels on r²SCAN+rVV10's orbitals, without self-consistency. The crystals' ionisation energies in HSE06, one-shot or self-consistent, against 9 from photoemission on oxides and GaN: 7% off on average (our mark is 10%), and 3 are too large in size; the changes between them are 71% off (mark 50%), and 24 of 27 go the right way. This missed our marks. A search with twice the effort, from another seed, found a lower form, by over 0.02 J/m², in 0 of 40 bare films that keep their phase. The largest gain was 0.00 J/m², or 0% of their mean surface energy. The records give the forms so found, but a film with no such start may have missed as much. One-shot gaps are wider than self-consistent ones by 10% in TiO2, 32% in CeO2, and within 5% of them in our other compounds that had both."}, {"for": ["2 × (H2O taken up) on each face"], "about": "Single points, in VASP unless another code is named, on r²SCAN+rVV10 structures that the learned potential PET-MAD searched, at 0 K with static nuclei. One-shot HSE06 is HSE06's energy and levels on r²SCAN+rVV10's orbitals, without self-consistency. The crystals' ionisation energies in HSE06, one-shot or self-consistent, against 9 from photoemission on oxides and GaN: 7% off on average (our mark is 10%), and 3 are too large in size; the changes between them are 71% off (mark 50%), and 24 of 27 go the right way. This missed our marks. A search with twice the effort, from another seed, found a lower form, by over 0.02 J/m², in 3 of 34 films with an ending or moved ions that keep their phase. The largest gain was 0.09 J/m², or 8% of their mean surface energy. The records give the forms so found, but a film with no such start may have missed as much. With hydrogen on the faces, the levels depend on which of several nearly tied arrangements is lowest. In 33 of our first 94 watered films with several forms, those within 0.1 eV of each other differed by over 0.5 eV in the vacuum's step, and by up to 1.9 eV, or 30% of an ionisation energy. One-shot gaps are wider than self-consistent ones by 10% in TiO2, 32% in CeO2, and within 5% of them in our other compounds that had both."}], "members": [{"member": "bare", "r²SCAN+rVV10": 7.16, "one-shot HSE06": 7.89}, {"member": "2 × (H2O taken up) on each face", "r²SCAN+rVV10": 6.62, "one-shot HSE06": 7.35}], "agreement": {"margin": 0.05, "one-shot HSE06 against r²SCAN+rVV10": {"on_each_member's_sign": {"agree": 2, "disagree": 0}, "on_each_pair's_order": {"agree": 1, "disagree": 0}, "mean_difference": 0.73, "mean_absolute_difference_as_percent_of_the_mean_size": 10.6, "mean_absolute_difference_in_changes_between_members_as_percent_of_their_mean_size": 0.0}}}, {"quantity": "the mean surface stress, in N/m", "methods_and_checks": [{"for": ["bare"], "about": "Single points, in VASP unless another code is named, on r²SCAN+rVV10 structures that the learned potential PET-MAD searched, at 0 K with static nuclei. One-shot HSE06 is HSE06's energy and levels on r²SCAN+rVV10's orbitals, without self-consistency. It hasn't been checked against measurements. A search with twice the effort, from another seed, found a lower form, by over 0.02 J/m², in 0 of 40 bare films that keep their phase. The largest gain was 0.00 J/m², or 0% of their mean surface energy. The records give the forms so found, but a film with no such start may have missed as much."}, {"for": ["2 × (H2O taken up) on each face"], "about": "Single points, in VASP unless another code is named, on r²SCAN+rVV10 structures that the learned potential PET-MAD searched, at 0 K with static nuclei. One-shot HSE06 is HSE06's energy and levels on r²SCAN+rVV10's orbitals, without self-consistency. It hasn't been checked against measurements. A search with twice the effort, from another seed, found a lower form, by over 0.02 J/m², in 3 of 34 films with an ending or moved ions that keep their phase. The largest gain was 0.09 J/m², or 8% of their mean surface energy. The records give the forms so found, but a film with no such start may have missed as much."}], "members": [{"member": "bare", "r²SCAN+rVV10": 2.9}, {"member": "2 × (H2O taken up) on each face", "r²SCAN+rVV10": 1.92}]}]}